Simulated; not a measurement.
{"formula": "La2PtZn2", "space_group": "C2/m", "property": "plasma frequency and Fermi velocity", "method": {"name": "r²SCAN", "program": "The DFT code and BoltzTraP2 26.3.1", "known_error": "In our tests on 28 metals, its plasma frequencies missed the measured ones by 13% in the median and were mostly too high, most of all in the magnets Fe and FeSn, at 1.7 and 2.6 times the measured."}, "notes": ["BoltzTraP2 interpolated the bands from 1713 irreducible k-points. The sums over the Fermi surface are at 300 K, without spin–orbit coupling. The plasma frequency is Drude's, unscreened. All electrons are taken to have one mean free path λ, which isn't calculated. Correlations that make electrons heavier are left out."], "values": {"plasma_frequency_eV": 3.21, "rms_fermi_velocity_1e5_m_per_s": 3.4, "resistivity_times_mean_free_path_1e-16_ohm_m2": 17.7, "lowest_plasma_frequency_eV": 2.59, "highest_plasma_frequency_eV": 3.64, "resistivity_times_mean_free_path_along_best_axis_1e-16_ohm_m2": 14.1, "resistivity_times_mean_free_path_along_worst_axis_1e-16_ohm_m2": 26.0}, "structure": {"cell": {"a": 11.169, "b": 4.267, "c": 11.676, "beta": 117.46}, "sites": [["La", "4i", 0.0654, 0, 0.3599], ["La", "4i", 0.2054, 0, 0.1168], ["Pt", "4i", 0.2621, 0, 0.6855], ["Zn", "4i", 0.3783, 0, 0.4179], ["Zn", "4i", 0.4914, 0, 0.1137]], "relaxed_in": "r²SCAN", "starting_structure": "a calculated one from the Alexandria database"}, "ground_state": {"method": "r²SCAN", "program": "dft", "energy_above_hull_meV_per_atom": 54, "magnetic_order": "none"}, "notes_on_the_results": {"notes": ["The plasma frequency is 3.64 eV along b, 3.32 at 8° from a and 2.59 at 8° from the normal to the ab plane, with a root mean square of 3.21. On their own k-mesh, these sums have 0.84 states per eV and atom at the Fermi level.", "The resistivity times λ is 14.1 × 10⁻¹⁶ Ω m² along b, 16.6 at 9° from a and 26.0 at 9° from the normal to the ab plane, with a harmonic mean of 17.7."]}, "run_times": {"this_property": ["r²SCAN single point with band energies, 8 runs (10 atoms, 200 k-points): from 16 s (bands at 112 k-points) to 44 s (bands at 856 k-points) on 16 vCPUs (AMD EPYC), summing to 4.0 min.", "BoltzTraP2, band interpolation and Boltzmann transport, 4 runs (10 atoms, 8 bands): from 3 s (112 irreducible k-points) to 13 s (1,713 irreducible k-points) on 4 vCPUs (Intel Xeon), summing to 23 s.", "Together these used 65 vCPU-minutes."]}}